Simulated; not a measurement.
{"formula": "Ni5Cu2Sn", "space_group": "I4/mmm", "property": "magnetic moments under pressure", "method": {"name": "r²SCAN, from cells of slightly less and more volume with the shape and atoms relaxed, at 0 K", "program": "dft", "known_error": "In our tests of r²SCAN on three strongly magnetic metals, the net moment's fall with pressure was within 12% of the measured one in two of them, but three times too small in YFe₂, and in 29 crystals whose d ln m/d ln V was 1 or more, another meta-GGA found no magnetic order in half, and typically differed by a factor of two in the rest."}, "notes": ["The values leave out spin–orbit coupling."], "caution": "Some of these results are doubtful; see the notes after them.", "structure": {"cell": {"a": 3.709, "c": 13.655}, "sites": [["Ni", "2a", 0, 0, 0], ["Ni", "8g", 0, 0.5, 0.1313], ["Cu", "4e", 0, 0, 0.249], ["Sn", "2b", 0, 0, 0.5]], "relaxed_in": "r²SCAN", "starting_structure": "a calculated one from the Alexandria database"}, "values": {"log_moment_slope_with_log_volume": null, "hydrostatic_bulk_modulus_GPa": 177}, "ground_state": {"method": "r²SCAN", "program": "dft", "energy_above_hull_meV_per_atom": 47, "magnetic_order": "ferromagnetic", "kind_of_order_is_decided_in_this_method": false}, "notes_on_the_results": {"notes": ["With 2% less and more volume (steps of 0.02 in ln V), and the shape and atoms relaxed, in the same magnetic order, the pressure changes by +3.91 and −3.16 GPa, which is a bulk modulus of 177 GPa. Each 1% of volume changes a by 0.32% and c by 0.37%.", "The integral of the spin density's size, which is 0.10 μB per atom, changes by −15.13% when squeezed and by +108.69% when stretched. Those make no single slope, as where the spin state changes. The squeezed side alone gives a d ln m/d ln V of 7.57 and the stretched side 54.35, and neither counts as a result.", "Its elastic constants didn't settle whether the structure is mechanically stable, and these results are for it with its symmetry kept.", "The remaining notes are on the crystal's structure and ground state.", "The magnetic order is undecided, since the lowest states are too close to rank with confidence. DFT often gives a metal weak moments that the real one lacks, so this one's may not be real."]}, "run_times": {"this_property": ["r²SCAN relaxation in a fixed cell, 7 runs (8 atoms, 1,125 k-points, spin-polarised, 3 steps): 13 to 29 s each on 16 vCPUs (AMD EPYC), summing to 2.4 min."]}}